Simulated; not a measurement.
{"formula": "K3LiIrO4", "space_group": "C2/c", "property": "lattice thermal conductivity", "of": {"temperature_K": 600}, "method": {"name": "the phonons' Boltzmann equation with three-phonon, four-phonon and isotope scattering but none by spins, and wave-like tunnelling between branches, on forces from r²SCAN", "program": "The DFT code, phono3py 4.13 and FourPhonon 1.3, with our own scripts for the force constants", "known_error": "In our tests near 300 K, some in PBEsol, crystals that were too anharmonic for this method or had imaginary modes came out at 0.3 to 4 times the measured value."}, "notes": ["The crystal is taken as perfectly ordered, and any mixing of its elements on one kind of site, as in a solid solution, would usually lower the conductivity, and greatly if their masses differ widely.", "The forces are those of the antiferromagnetic state that was calculated, at 0 K. Heat that the spins carry is left out, and so is their scattering of phonons. That scattering would lower the lattice's part, above all where the spins are disordered. In our test at 300 K, MnF₂, MnO and MnTe, and NiO and Fe₂O₃ with a U, came out at 0.7 to 1.4 times their measured conductivities, but Cr₂O₃ at 3.4 times.", "An element's sites are numbered in the order in which the structure lists them.", "Wavevectors q are in the reciprocal axes of the conventional cell.", "The values leave out spin–orbit coupling.", "The remaining notes are on the crystal's structure and ground state.", "With spin–orbit coupling a gap in r²SCAN is usually too narrow, so it needn't be nearer the real one than the gap without.", "The magnetic orders were compared without spin–orbit coupling, which is strong on Ir, and can change which is lowest.", "r²SCAN can choose the wrong magnetic order, or give one to a crystal that really has none."], "caution": "Some of these results are doubtful; see the notes after them.", "structure": {"cell": {"a": 10.671, "b": 9.657, "c": 5.876, "beta": 104.23}, "sites": [["K", "4e", 0, 0.0953, 0.25], ["K", "8f", 0.1545, 0.4111, 0.4751], ["Li", "4e", 0, 0.7691, 0.25], ["Ir", "4c", 0.25, 0.25, 0], ["O", "8f", 0.0886, 0.3237, 0.0296], ["O", "8f", 0.1575, 0.1381, 0.7436]], "relaxed_in": "r²SCAN", "starting_structure": "a calculated one from the Materials Project"}, "values": {"conductivity_W_per_m_K": null}, "ground_state": {"method": "r²SCAN", "program": "dft", "energy_above_hull_meV_per_atom": 0, "magnetic_order": "antiferromagnetic"}, "notes_on_the_results": {"notes": ["The conductivity isn't settled, since in displacements as large as thermal motion's at 600 K the cubic forces are 33.0% of the harmonic ones, and we trust force constants of the lattice at rest only up to 30%. The fitted force constants give no imaginary phonon.", "Its phonons' widths are on average 11.3% of their frequencies, where we trust this perturbation theory only up to 8%. Without four-phonon scattering, whose calculated rates are unsure once they are so high, the mean width would be 6.1%. The solution itself came to 0.92 W/(m K), as a mean over directions. That and the figures below may be far off, and count as no values. In our tests, crystals that were too anharmonic mostly came out at 0.4 to 0.9 times their measured conductivities, but CuI at 4 times. The force constants were fitted to the forces in 40 randomly displaced supercells, with Born charges found by perturbation theory with PBEsol+U, on the crystal as relaxed in that, with a U of 2.5 eV on Ir.", "By direction, the solution came to 1.17 W/(m K) along a, 0.65 along b and 0.85 along c, and its principal values are 0.65, 0.81 and 1.30. The lowest lies along b.", "The heat capacity is 2.40 MJ/(m³ K). In displacements as large as classical thermal motion's, the cubic forces are 33% of the harmonic ones. The strongest bonds set that figure, which says little of a loosely held atom. Over all the modes, most of which carry little heat, the phonons' widths are on average 11.3% of their frequencies, and would be 6.1% without four-phonon scattering. Four-phonon collisions make 30% of the scattering of those that carry the heat.", "Half of the heat is carried by phonons below 44 cm⁻¹, and nine tenths below 246, in a spectrum that reaches 712 and whose widest gap runs from 506 to 555. Half is carried by free paths of over 4.1 nm, in modes that hold 0.98% of the heat capacity. Half is carried by phonons that are faster than 2.3 km/s, and half by those that live longer than 1.7 ps. These medians follow whichever modes still carry the heat, so more scattering can raise them.", "By frequency, in steps of 50 cm⁻¹ from zero, the shares of the heat are 57, 22, 6, 2, 3, 2, 0, 1, 1 and 1%, with 4% above 500. By branch, counted from the lowest at each wavevector, the first 6 carry 22, 27, 20, 3, 2 and 1%, and the other 48 together 25%.", "These are the 8 modes with the largest shares of the heat on this mesh of 350 wavevectors, each with its number of equivalent wavevectors, its frequency, speed and lifetime, and their joint share: branch 2 at q = (0, 0, 1/7), ×2, 22 cm⁻¹, 2.7 km/s, 19 ps, 4.4%; branch 3 at q = (0, 1/5, 0), ×2, 27 cm⁻¹, 3.9 km/s, 6.6 ps, 2.6%; branch 2 at q = (0, 1/5, 1/7), ×4, 26 cm⁻¹, 3.4 km/s, 4.1 ps, 2.4%; branch 2 at q = (1/5, 1/5, 0), ×4, 27 cm⁻¹, 2.8 km/s, 6.4 ps, 2.2%; branch 3 at q = (1/5, 0, 0), ×2, 33 cm⁻¹, 5.0 km/s, 3.6 ps, 2.1%; branch 3 at q = (1/5, 1/5, 0), ×4, 36 cm⁻¹, 4.1 km/s, 2.7 ps, 2.0%; branch 3 at q = (0, 1/5, 1/7), ×4, 40 cm⁻¹, 3.6 km/s, 2.6 ps, 1.7%; branch 3 at q = (1/5, 0, −1/7), ×2, 35 cm⁻¹, 3.8 km/s, 3.9 ps, 1.6%. The modes nearest Γ also stand for the longer waves that the mesh misses, so their shares, and those of the lowest frequencies, depend on the mesh. The four-phonon rates are sampled at random, so the lifetime and share of a mode that is scattered mostly that way can be far off.", "It would be 31% higher without four-phonon scattering, the same with one isotope of each element, and the same by relaxation times, which treat every collision as resisting the flow. Tunnelling between modes gives 42% of it, or 0.39 W/(m K), which is left out of the shares of the heat above. Our own correction for the longest sound waves, which phono3py's mesh samples poorly, gives 8% of the conductivity. In grains of 100 nm, whose walls scatter every phonon, it is 0.88 W/(m K), or 96% as much. That includes 0.39 W/(m K) of tunnelling, which was calculated again with the walls' scattering added to the modes' widths. Of the heat in those grains, tunnelling aside, half is carried below 47 cm⁻¹ and nine tenths below 257, and the lowest three branches carry 66%. With tunnelling, the conductivity within such a grain is 1.12 W/(m K) along a, 0.62 along b and 0.80 along c. Tunnelling isn't calculated again for the mean values without four-phonon scattering and with one isotope of each element, but is held at 0.39 W/(m K).", "By the fitted force constants, the lowest optical mode at Γ is 61 cm⁻¹, with 79% of its kinetic energy on K (71% on K1) and 14% on Ir; and the lowest mode of the waves that double the cell, at the zone-boundary point q = (1, 0, 0), is 28 cm⁻¹, with 57% of its kinetic energy on Ir, 22% on K (18% on K2) and 19% on O (11% on O2). Under 40 cm⁻¹ the fit can be off by tens of cm⁻¹, and can hide a weak instability. A mode can be low because its atoms are heavy, so these shares needn't show which atom is held most loosely.", "At 600 K its phonons are strongly damped. Heat then also shifts their frequencies, which is left out, and can change the value by a third or more.", "A separate calculation of its harmonic spectrum, by frozen waves, found no imaginary mode at its own wavevectors.", "The remaining notes are on the crystal's structure and ground state.", "The ground state's band edges weren't searched for again with spin–orbit coupling, so its gap with that may be too wide.", "Without a U, the gap in r²SCAN of a compound with moments on an open d shell can be several times too narrow."]}, "run_times": {"this_property": ["Drawing of randomly displaced supercells: 3 s on 4 vCPUs (AMD EPYC).", "r²SCAN single point, 44 runs (spin-polarised): from 43 s (144 atoms, 4 k-points) to 3.5 min (180 atoms, 2×2×2 k-mesh) on 16 vCPUs, summing to 61 min.", "PBEsol+U single point, 3 runs (36 atoms, spin-polarised): from 11 s (20 k-points) to 21 s (72 k-points) on 16 vCPUs (AMD EPYC), summing to 46 s.", "PBEsol+U search for the lowest filling of the orbitals (36 atoms, 6 k-points, spin-polarised, light settings): 13 s on 4 vCPUs (AMD EPYC).", "PBEsol+U relaxation (36 atoms, 20 k-points, spin-polarised, 5 steps): 19 s on 16 vCPUs (AMD EPYC).", "PBEsol+U single point with band energies, 2 runs (36 atoms, 72 k-points, spin-polarised): 38 s (bands at 26 k-points) and 65 s (bands at 70 k-points) on 16 vCPUs (AMD EPYC).", "PBEsol+U DFPT permittivity and Born charges with their ground state (36 atoms, 54 k-points, further k-points of its own for the field's response, spin-polarised): 1.9 min on 16 vCPUs (AMD EPYC).", "phono3py and FourPhonon, phonon Boltzmann transport with three-phonon scattering and randomly sampled four-phonon processes, after a fit of force constants to given forces (18 atoms, 350 three-phonon q-points): 4.3 min on 16 vCPUs (AMD EPYC).", "Together these used 19 vCPU-hours."]}}